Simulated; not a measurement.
{"film": "amorphous In–Zn oxide (In:Zn = 2:1)", "defect": "one added H", "method": "Plane-wave PAW DFT in VASP 6.6.1, with the potentials In_d, Ga_d_GW, Zn, O and H, at 450 eV, in a periodic amorphous cell of about 72 metal atoms, made self-consistent at the one k-point (¼, ¼, ¼). Each run begins with a rough one in PBEsol, which in a charged cell gives a BRMIX warning, as it starts from neutral atoms. Every run is a single point at a structure that r²SCAN relaxed in our DFT code, in a cell that a learned potential had quenched. A defect's structure is a minimum from a search about one site. It needn't be the lowest there, nor its charge the stable one. The cell has one defect for about 100 O, and a uniform background cancels any charge. Its O are matched to the perfect film's by the least movement, which also names any vacant site, and a distance from the defect is from the nearest of that site and its H. r²SCAN and LAK are meta-GGAs, and HSE06 is a screened hybrid. A quadrupole coupling, as NMR sees it, is C_Q = eQV_zz/h, where V_zz is the largest principal value in size of the electric field gradient at the nucleus, with the atoms at rest and no spin. η is that tensor's asymmetry, from 0 to 1, and near 1 the sign of C_Q means little. Q is 2.85783 for ²H, −25.58 for ¹⁷O, 772 for ¹¹⁵In, 107 for ⁷¹Ga and 122 for ⁶⁷Zn, in mb (Pyykkö, Mol. Phys. 116, 1328, 2018), the last good to 8%. The cores are frozen, so their polarisation is left out. The atoms described are any H, any hydroxyl's O, the nearest metal to any H on metal and, where electrons are trapped, the nearby metal or pair of metals whose spheres gain most s electrons in r²SCAN. Beside an H, those must also match the metals that hold the electrons in our DFT code. If that leaves no O or no metal, the most changed one is added, which is that within 4 Å whose 1s level the defect moves most, up or down. In, Ga and Zn count as bonded to O within 2.65, 2.35 and 2.5 Å, and to H within 2.45, 2.2 and 2.25, and H to O within 1.3.", "film's_making": "The film is modelled by 8 cubic, periodic and stoichiometric cells of 168 atoms, with no surface and no hydrogen of their own. A learned potential cooled each from a melt, at 30 K/ps from 1,900 to 700 K, at no pressure. Most compositions were cooled more slowly, but those like this one then tend to crystallise. r²SCAN relaxed the cells to zero pressure, though a cube keeps a shear stress of about 1 GPa, and aged them: it put a vacancy (neutral, and +2) or a proton at each O, or a hydride beside each metal atom, relaxed, undid that and relaxed again, and kept any form that was over 0.04 eV lower with no O–O or metal–metal bond. A wider search can still find lower ones. A sputtered or ALD film isn't made so, and its structure may differ.", "known_errors": "Against PySCF's r²SCAN with all electrons in 11 small molecules, the gradients at In, Ga and Zn were on average 10 to 12% too small with the usual potentials, and 2 to 4% with semicore ones, which free the next s and p shells. With either they were about 4% too small at O, and 3% too large at H. In four cells of amorphous InGaZnO₄, semicore potentials raised In's by 10%, Ga's by 9% and Zn's by 4%. No value here is corrected for that. In five defects' cells with the usual potentials, a cutoff of 600 eV or four k-points moved an element's in r²SCAN by under 1% on average. No larger cell was tried, and no second code has repeated a film.", "lab_check": "Against seven measured couplings of Zn, Ga and O in crystalline oxides and hydroxides, r²SCAN's median miss was 20%, which misses our bar of 15%, LAK's 20% and HSE06's 18%. r²SCAN's were 20 to 26% too small at three Ga, 43% at the one Zn, and up to 17% too large at three O. With semicore potentials, which we tried afterwards, its median miss was 18%. We found none at In or H, or in a film.", "series": "Quadrupole couplings: added H atoms in amorphous In–Zn oxide (In:Zn = 2:1)", "cell": {"name": "cell 2, site 128", "atoms_with_no_defect": "In48 Zn24 O96", "side_Å": 13.0, "film's_density_g/cm³": 6.48}, "charge": "−1", "hydrogen_is": "H on metal", "atoms_within_4_Å_of_the_defect_or_described_below,_by_their_numbers_in_this_cell,_xyz_in_Å": "H 168: 0.00 0.00 0.00; In 22: -1.24 1.22 -0.20; In 38: 1.72 -0.38 0.78; O 152: 0.12 -0.95 2.20; O 95: 2.07 -0.29 -1.37; O 105: -1.33 -0.68 -2.17; O 96: -2.65 -0.21 0.49; O 125: 0.09 2.32 -1.53; O 81: 1.99 1.81 0.81; Zn 51: 1.00 0.93 -2.59; In 8: -1.79 -1.80 1.67; O 101: 2.11 -2.53 0.51; Zn 57: -0.07 0.72 3.33; O 128: -1.63 2.84 1.10; O 161: -1.65 -3.17 0.09; Zn 65: -0.06 -1.92 -3.07; In 41: 1.31 3.40 -0.23; In 37: -3.21 -1.07 -1.39; O 100: -2.70 2.14 -1.40; O 166: 0.65 -3.20 -1.83; In 29: 0.37 -3.75 0.21; In 11: 2.63 -2.40 -1.58; O 121: 3.36 -0.05 2.14", "about_this_form": ["This form came from a search for H on metal, which usually isn't the lowest at this charge: in r²SCAN a hydroxyl beside a metal–metal bond is often lower."], "nuclei": [{"nucleus": "²H of atom 168", "is": "an H on metal", "neighbours_(and_how_many_O_each_metal_has)": "In at 1.75 Å (4 O), In at 1.92 Å (5 O); nearest O at 2.40 and 2.50 Å", "C_Q_MHz": {"r²SCAN": 0.084, "LAK": 0.087, "HSE06": 0.085}, "η": {"r²SCAN": 0.11, "LAK": 0.11, "HSE06": 0.12}}, {"nucleus": "¹⁷O of atom 152", "is": "the most changed O within 4 Å", "neighbours_(and_how_many_O_each_metal_has)": "Zn at 2.03 Å (4 O), In at 2.16 Å (5 O), In at 2.21 Å (5 O), In at 2.47 Å (6 O)", "from_the_defect_Å": 2.4, "in_the_perfect_film": "Zn at 2.05 Å (4 O), In at 2.14 Å (5 O), In at 2.23 Å (6 O), In at 2.25 Å (5 O)", "moved_from_there_Å": 1.22, "in_the_perfect_film_in_r²SCAN": {"C_Q_MHz": -1.48, "η": 0.77}, "C_Q_MHz": {"r²SCAN": 2.68, "LAK": 2.64, "HSE06": -2.8}, "η": {"r²SCAN": 0.94, "LAK": 0.85, "HSE06": 0.94}}, {"nucleus": "¹¹⁵In of atom 22", "is": "the nearest metal to an H on metal", "neighbours": "O at 2.10, 2.12, 2.12 and 2.18 Å; H at 1.75 Å; nearest metal In at 3.22 Å", "from_the_defect_Å": 1.75, "in_the_perfect_film": "O at 2.09, 2.13, 2.14, 2.15, 2.23 and 2.57 Å; nearest metal In at 3.24 Å", "moved_from_there_Å": 0.1, "in_the_perfect_film_in_r²SCAN": {"C_Q_MHz": -185, "η": 0.6}, "C_Q_MHz": {"r²SCAN": -273, "LAK": -273, "HSE06": -285}, "η": {"r²SCAN": 0.95, "LAK": 0.93, "HSE06": 0.93}}], "other_atoms_within_4_Å": {"columns": "the atom (and its neighbours), its distance from the defect in Å, C_Q in MHz in the perfect film in r²SCAN, the same here in r²SCAN, LAK and HSE06, and η here in r²SCAN", "rows": ["In 38 (5 O and 1 H, was 5 O) 1.92 -115 65 64 67 0.80", "O 95 (In3Zn) 2.50 3.02 -2.96 -2.81 -3.10 0.92", "O 105 (In2Zn, was In3Zn) 2.64 1.90 -2.26 -2.05 -2.40 0.23", "O 96 (In4) 2.70 0.76 0.38 0.43 0.37 0.78", "O 125 (In3Zn) 2.79 -2.24 -2.78 -2.72 -2.84 0.46", "O 81 (In3) 2.81 5.31 5.30 4.82 5.64 0.47", "Zn 51 (4 O) 2.93 -17.6 -16.9 -17.2 -17.5 0.54", "In 8 (5 O) 3.04 194 109 107 114 0.76", "O 101 (In4, was In3) 3.34 3.15 2.17 2.00 2.27 0.68", "Zn 57 (4 O) 3.41 9.0 17.1 17.5 17.4 0.58", "O 128 (In3) 3.46 5.01 5.16 4.80 5.44 0.10", "O 161 (In2Zn) 3.58 5.31 5.20 4.80 5.49 0.61", "Zn 65 (4 O) 3.63 -27.2 24.1 24.4 24.3 0.92", "In 41 (4 O) 3.65 -205 -205 -202 -215 0.25", "In 37 (5 O) 3.66 218 245 243 258 0.55", "O 100 (In4) 3.72 -2.38 -2.54 -2.32 -2.71 0.46", "O 166 (In3Zn) 3.75 3.32 3.33 3.06 3.53 0.61", "In 29 (5 O) 3.77 227 248 246 260 0.67", "In 11 (5 O, was 6 O) 3.90 278 302 300 317 0.58", "O 121 (In3Zn) 3.99 -2.59 -2.66 -2.52 -2.77 0.93"]}, "run_times": ["r²SCAN ground state, with core levels and field gradients, in VASP, 2 runs (168 to 169 atoms): 731 to 815 s each on 16 vCPUs (AMD EPYC).", "LAK ground state, with core levels and field gradients, in VASP (169 atoms): 1,021 s on 16 vCPUs (AMD EPYC).", "HSE06 ground state, with core levels and field gradients, in VASP (169 atoms): 1,976 s on 16 vCPUs (Intel Xeon)."]}